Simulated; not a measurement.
{"formula": "Mg2B2O5", "space_group": "P2_1/c", "property": "band gap", "method": {"name": "HSE06, without phonons or spin–orbit coupling, but for the values that name the coupling", "program": "dft"}, "notes": ["HSE06's band edges were sought on its k-mesh, at points where the ground state's bands lie at or near their edges, and where its own levels pointed to a narrower gap. So a place that symmetry doesn't fix is usually taken from those bands, and is only rough.", "Coordinates of k are in the reciprocal axes of the conventional cell."], "structure": {"cell": {"a": 9.19, "b": 3.112, "c": 12.324, "beta": 104.39}, "sites": [["Mg", "4e", 0.1026, 0.2138, 0.1863], ["Mg", "4e", 0.3546, 0.707, 0.1049], ["B", "4e", 0.1693, 0.1531, 0.4396], ["B", "4e", 0.3569, 0.7254, 0.8407], ["O", "4e", 0.0538, 0.213, 0.3478], ["O", "4e", 0.1801, 0.2218, 0.0465], ["O", "4e", 0.2584, 0.7242, 0.2384], ["O", "4e", 0.3004, 0.5744, 0.9307], ["O", "4e", 0.4952, 0.198, 0.1374]], "relaxed_in": "r²SCAN", "starting_structure": "a measured one from the Crystallography Open Database"}, "values": {"band_gap_eV": 7.25, "gap_type": "indirect", "valence_top_at": "near k = (0.5, 0.17, 0)", "conduction_bottom_at": "Γ", "least_direct_gap_eV": 7.3, "least_direct_gap_at": "Γ", "band_gap_with_spin_orbit_eV": 7.25}, "ground_state": {"method": "r²SCAN", "program": "dft", "energy_above_hull_meV_per_atom": 0, "band_gap_eV": 6.11, "magnetic_order": "none"}, "notes_on_the_results": {"notes": ["Spin–orbit coupling doesn't change the gap in r²SCAN on this structure, and so is taken not to change HSE06's."], "on_the_method": {"known_error": "In our tests on 19 crystals other than halides to which it gave over 6 eV, HSE06 missed the measured gap, mostly an edge of absorption, by 0.65 eV on average, and was usually too narrow."}}, "run_times": {"this_property": ["HSE06 single point with band energies (36 atoms, 18 k-points, bands at 8 k-points): 54 s on 16 vCPUs (AMD EPYC).", "r²SCAN+SOC single point with band energies (36 atoms, 30 k-points, with a search for the band edges over many further k-points): 24 s on 16 vCPUs (AMD EPYC).", "Together these used 21 vCPU-minutes.", "Of these, the runs added for a study of the band edges with spin–orbit coupling (methods run: r²SCAN+SOC) used 6.4 vCPU-minutes.", "A calculation may also rest on runs that weren't added for it."]}}